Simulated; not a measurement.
{"formula": "Cs2BeF4", "space_group": "Pnma", "property": "effective masses", "method": {"name": "r²SCAN without spin–orbit coupling or phonons, as the bare bands' conductivity masses, averaged over each edge's carriers at 300 K", "program": "The DFT code and BoltzTraP2 26.3.1", "known_error": "We have no test on bands as narrow as its holes', whose masses depend strongly on the functional, and whose real carriers often hop as small polarons, while in our tests the electrons' masses of 12 semiconductors were 8% off HSE06's."}, "notes": ["A carrier's mass is the harmonic mean over directions.", "The distance to the next band is the least at one k-point, among the states within 0.1 eV of the edge.", "Values are capped at 50 mₑ. A heavier mass is only rough, and the interpolation's noise can make it far too light.", "Coordinates of k are in the reciprocal axes of the conventional cell.", "The remaining notes are on the crystal's structure and ground state.", "The gap of a halide in r²SCAN is typically 25 to 35% too narrow, by our tests."], "caution": "The crystal's structure or ground state is in some doubt; see the notes after the results.", "values": {"electron_mass_mₑ": 0.47, "electron_masses_by_direction_mₑ": {"along b": 0.45, "along c": 0.46, "along a": 0.49}, "electron_density_of_states_mass_mₑ": 0.46, "effective_density_of_conduction_states_at_300_K_per_cm3": 7.8e+18, "conduction_bottom_at": "Γ", "distance_to_the_next_conduction_band_eV": 0.87, "hole_mass_mₑ": 14, "hole_masses_by_direction_mₑ": {"along a": 7.7, "along b": 12, "along c": "over 50"}, "hole_density_of_states_mass_mₑ": 15, "effective_density_of_valence_states_at_300_K_per_cm3": 1.4e+21, "valence_top_at": "near k = (0, 0.29, 0)", "distance_to_the_next_valence_band_eV": 0.0}, "structure": {"cell": {"a": 8.155, "b": 6.129, "c": 10.698}, "sites": [["Cs", "4c", 0.0149, 0.25, 0.1878], ["Cs", "4c", 0.3369, 0.25, 0.905], ["Be", "4c", 0.256, 0.25, 0.5838], ["F", "4c", 0.1947, 0.25, 0.4454], ["F", "4c", 0.4458, 0.25, 0.5918], ["F", "8d", 0.1872, 0.0425, 0.6494]], "relaxed_in": "r²SCAN", "starting_structure": "a calculated one from the Materials Project"}, "ground_state": {"method": "r²SCAN", "program": "dft", "energy_above_hull_meV_per_atom": 0, "magnetic_order": "none"}, "notes_on_the_results": {"notes": ["Holes, whose edge lies at a point near k = (0, 0.29, 0): 7.69 mₑ along a, 12.1 along b and 120 along c, with a harmonic mean of 13.6. Their density-of-states mass, with all bands and valleys, is 14.8 mₑ. At the edge's own wavevector, the next band lies 0.03 eV lower. Among the states within 0.1 eV of the edge, that vertical distance falls to zero.", "The remaining notes are on the crystal's structure and ground state.", "Learned potentials relaxed some other structures of this formula and put them higher, and DFT didn't calculate them, so one may still be lower."]}, "run_times": {"this_property": ["r²SCAN single point with band energies, 6 runs (28 atoms, 24 k-points): from 11 s (bands at 25 k-points) to 42 s (bands at 320 k-points) on 16 vCPUs (AMD EPYC), summing to 2.5 min.", "r²SCAN single point with band energies (28 atoms, 24 k-points, bands at 1 k-point): 14 s on 4 vCPUs (AMD EPYC).", "BoltzTraP2, band interpolation and Boltzmann transport (28 atoms, 21 bands, 243 irreducible k-points): 8 s on 4 vCPUs (Intel Xeon).", "Together these used 41 vCPU-minutes."]}}